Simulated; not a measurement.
{"material": "amorphous SiO₂/largely crystalline HfO₂ with an oxide layer of 75% Eu and 25% Rb", "family": "dipole layers between amorphous silica and largely crystalline hafnia", "design": {"dopant": "Rb", "codopant": "Eu", "share": 75}, "added_cations_1e14_per_cm2": {"Eu": 5.44, "Rb": 1.81}, "method": "Learned potentials made this structure. NEP89 quenched the two films, and PET-MAD relaxed them, and then, with every mass set to 25 u, melted the middle of the stack at 5000 K, held it at 3200 K for 4.5 ps, cooled it to 1400 K in 9 ps and then to 100 K, and relaxed it. r²SCAN in VASP at 420 eV (PAW, Γ point, dipole correction) then relaxed it for up to 12 steps, towards 0.12 eV/Å. Atoms tagged 0 stayed where the potentials put them, and those tagged 2 moved as one body. A threshold shift is the vacuum step of a blank, which is the same stack with a layer of HfO₂, less this stack's. The learned potential is poor for open 4f shells, so it melted Y in place of Eu, and only the DFT relaxation tells the two apart. There Eu is trivalent, with its 4f electrons held in the core, so their levels are left out of the gap. Our DFT code has no PAW file of Eu, Gd or Yb with 4f in the core, so VASP calculated these cells. The undoped ones are our DFT code's.", "check_against_measurements": "This method missed its check: for six elements, differences between mean shifts were 0.32 V off, where 0.25 was allowed and predicting no change gives 0.44. That supports a large change's direction, and not its size. The other quantities are unchecked. No measured shift was compared for Eu. No measured shift was compared for Rb.", "limits": "There is no silicon channel, gate metal or fixed charge, and the layer was put at the interface by hand. The potentials have no explicit long-range electrostatics. PET-MAD's energies favour large dipoles more than r²SCAN's do, so it probably exaggerates differences between layers. The slab's free faces can set its gap. The melt's height is fixed by an assumed volume for each oxide, which the added thickness mostly repeats.", "note": "This is one small glass. Its step scatters from glass to glass by 0.6 to 1.2 V, depending on the layer, so only the mean of many is a prediction. A state's shares are of its weight inside VASP's PAW spheres, and another division would give other shares.", "zero_of_the_shifts": "The blank only adds HfO₂ to HfO₂, which should shift nothing, yet its vacuum step lies 0.26 ± 0.05 V from that of the stack with no layer, for an unknown cause. So the zero of these shifts is unsure by about that much, and those from the blank were mostly more negative than the measured ones.", "threshold_shift_of_all_cells_V": {"mean": -0.809, "standard_error": 0.083, "cells": 127, "mean_from_the_stack_with_no_layer": -0.547}, "r2SCAN": {"vacuum_step_hafnia_less_silica_eV": 1.537, "slab_gap_eV": 2.528, "highest_filled_state_shares": {"O": 0.95, "Si": 0.0, "Hf": 0.05, "Eu": 0.0, "Rb": 0.0}, "lowest_empty_state_shares": {"O": 0.51, "Si": 0.35, "Hf": 0.0, "Eu": 0.13, "Rb": 0.01}, "threshold_shift_V": -2.421, "largest_force_left_eV_per_angstrom": 1.831, "dopants": {"Eu": {"effective_coordination_number": 4.72, "oxygen_bond_angstrom": 2.241, "share_of_its_oxygens_on_Si": 0.15, "share_of_its_oxygens_on_Hf": 0.75}, "Rb": {"effective_coordination_number": 4.27, "oxygen_bond_angstrom": 2.927, "share_of_its_oxygens_on_Si": 0.0, "share_of_its_oxygens_on_Hf": 1.0}}, "Si_O_Si_bridges": 48, "oxygens_on_one_Si": 1, "O_O_bonds": 0}, "structure_from_the_learned_potentials": {"cell_angstrom": [10.5, 10.5, 29.0], "elements": "O Si O O O O Si O O O Si O O Si O O Si Si Si O O Si O O O Si Si O Si O O O Si O O Si Si O O Si O Si O Si O O O O Si Si O O Si O O Si O O Si O O O O O O O Si O O O Si O O O Hf O O O O O Hf O O Hf O O Hf O O O Hf O O O Hf O O O Hf O Hf O O O O O O O O O O O Hf O O Hf Hf Hf O O Hf O O Hf Hf Hf Hf Hf Hf Hf O O O Hf Hf Hf O O O O O O Hf O Eu O O Eu O O O Eu O Eu O O Rb O Eu Rb O Eu", "tags": "010010001011001101110100101100110100100110001000000100100001011101101111112212221112112212212112212111222112122222112122222121222111111121111212111111111111111111", "positions_angstrom": [[7.891, 5.193, 6.162], [9.341, 1.768, 10.233], [6.822, 0.282, 7.892], [1.609, 0.13, 7.843], [1.866, 1.568, 10.143], [0.536, 1.276, 5.721], [8.693, 3.921, 6.826], [8.406, 7.182, 7.864], [3.487, 9.036, 11.828], [0.491, 7.145, 7.756], [8.862, 4.672, 9.935], [7.807, 1.703, 9.727], [2.058, 3.404, 5.212], [9.74, 7.282, 8.802], [9.693, 6.089, 9.955], [7.087, 8.953, 9.767], [4.563, 2.6, 8.101], [2.386, 7.982, 11.25], [3.31, 5.103, 11.307], [7.33, 4.979, 10.482], [5.439, 8.671, 7.595], [9.969, 9.327, 11.049], [3.94, 5.146, 5.074], [1.858, 6.798, 5.483], [3.041, 5.244, 9.71], [4.308, 0.776, 5.772], [6.064, 6.006, 10.668], [0.906, 8.666, 11.564], [6.03, 9.64, 8.746], [7.02, 7.79, 5.689], [6.016, 9.762, 12.036], [3.981, 1.128, 11.754], [7.302, 1.797, 8.158], [9.845, 8.724, 9.546], [4.41, 7.724, 5.328], [0.564, 7.515, 6.16], [7.104, 8.716, 11.369], [9.622, 7.086, 5.532], [4.414, 2.258, 5.024], [3.168, 2.233, 10.849], [6.23, 2.523, 14.958], [1.221, 1.483, 8.645], [6.127, 2.892, 8.199], [3.434, 6.524, 5.81], [4.968, 5.082, 11.467], [3.928, 3.719, 7.146], [5.436, 10.142, 5.415], [4.317, 1.161, 7.364], [8.194, 6.815, 6.283], [3.628, 3.622, 5.557], [8.135, 2.38, 6.874], [1.253, 3.609, 18.081], [0.884, 2.815, 6.142], [3.536, 6.479, 7.419], [10.136, 1.538, 8.86], [1.424, 10.497, 6.221], [8.848, 4.271, 8.387], [2.868, 0.084, 5.484], [5.616, 8.594, 5.979], [9.464, 3.352, 10.757], [0.703, 9.109, 5.902], [6.576, 7.203, 11.631], [2.848, 3.588, 11.724], [4.828, 10.158, 9.734], [10.112, 3.799, 6.053], [4.098, 2.661, 9.625], [3.644, 6.569, 8.984], [1.507, 2.741, 7.658], [5.247, 6.609, 9.411], [8.641, 8.843, 11.897], [4.568, 10.145, 11.341], [2.789, 7.794, 9.674], [6.536, 10.308, 16.422], [10.084, 8.721, 20.115], [10.103, 0.674, 22.447], [8.355, 10.058, 22.16], [10.042, 0.953, 20.264], [6.603, 9.736, 23.972], [8.354, 7.334, 21.968], [8.351, 2.084, 21.961], [8.645, 4.347, 15.823], [8.211, 4.774, 13.951], [4.954, 3.709, 18.187], [4.852, 8.588, 23.549], [10.03, 5.47, 16.49], [8.286, 1.074, 18.246], [1.352, 8.59, 23.553], [1.351, 4.811, 22.163], [8.338, 9.04, 18.29], [4.852, 10.059, 22.158], [8.352, 3.335, 23.547], [8.352, 6.256, 18.47], [8.353, 4.809, 22.16], [10.139, 6.2, 20.32], [8.343, 7.639, 19.881], [3.104, 2.043, 23.916], [3.107, 7.294, 23.925], [5.126, 5.149, 14.144], [6.602, 5.923, 22.452], [3.153, 0.894, 20.262], [10.092, 10.151, 18.598], [10.186, 0.016, 16.513], [4.85, 4.811, 22.161], [6.599, 7.295, 23.92], [6.601, 2.043, 23.914], [3.101, 3.397, 20.082], [9.682, 2.623, 15.625], [4.848, 7.335, 21.965], [6.57, 8.702, 20.063], [4.85, 2.084, 21.96], [10.099, 2.042, 23.919], [1.352, 10.06, 22.16], [3.102, 0.674, 22.446], [1.349, 7.337, 21.97], [2.858, 10.457, 16.482], [8.395, 2.395, 19.799], [8.354, 8.587, 23.551], [10.146, 5.054, 18.54], [3.101, 9.736, 23.973], [1.349, 2.087, 21.963], [4.851, 3.335, 23.546], [10.104, 9.734, 23.976], [10.1, 7.292, 23.929], [1.337, 7.603, 19.873], [10.102, 5.925, 22.454], [1.334, 2.404, 19.876], [1.35, 3.338, 23.549], [6.604, 0.672, 22.445], [3.101, 5.926, 22.453], [6.556, 10.137, 18.573], [3.096, 8.686, 20.058], [1.328, 1.028, 18.422], [6.562, 0.924, 20.239], [6.667, 4.982, 18.613], [4.838, 7.573, 19.817], [4.866, 2.336, 19.803], [6.601, 4.484, 23.974], [6.559, 6.192, 20.33], [1.328, 6.304, 18.335], [10.11, 3.517, 20.052], [1.302, 9.007, 18.326], [10.102, 4.483, 23.976], [3.052, 10.13, 18.57], [3.1, 4.484, 23.976], [4.93, 4.073, 15.908], [4.946, 6.271, 18.243], [6.834, 4.992, 16.541], [6.48, 3.959, 13.214], [2.616, 6.473, 11.939], [4.826, 1.048, 18.206], [8.458, 3.734, 18.111], [8.356, 0.967, 16.077], [9.831, 0.482, 11.149], [3.08, 4.963, 18.616], [3.121, 6.217, 20.351], [4.819, 9.014, 18.259], [6.25, 7.549, 15.778], [6.66, 3.461, 20.028], [4.66, 0.922, 15.991], [0.831, 7.891, 15.854], [3.257, 2.647, 15.819], [1.277, 1.864, 16.431]]}, "structure_after_r2SCAN": {"cell_angstrom": [10.5, 10.5, 29.0], "elements": "O Si O O O O Si O O O Si O O Si O O Si Si Si O O Si O O O Si Si O Si O O O Si O O Si Si O O Si O Si O Si O O O O Si Si O O Si O O Si O O Si O O O O O O O Si O O O Si O O O Hf O O O O O Hf O O Hf O O Hf O O O Hf O O O Hf O O O Hf O Hf O O O O O O O O O O O Hf O O Hf Hf Hf O O Hf O O Hf Hf Hf Hf Hf Hf Hf O O O Hf Hf Hf O O O O O O Hf O Eu O O Eu O O O Eu O Eu O O Rb O Eu Rb O Eu", "tags": "010010001011001101110100101100110100100110001000000100100001011101101111112212221112112212212112212111222112122222112122222121222111111121111212111111111111111111", "positions_angstrom": [[7.891, 5.193, 6.162], [9.31, 1.82, 10.26], [6.822, 0.282, 7.892], [1.609, 0.13, 7.843], [1.904, 1.378, 10.11], [0.536, 1.276, 5.721], [8.693, 3.921, 6.826], [8.406, 7.182, 7.864], [3.412, 9.233, 11.797], [0.491, 7.145, 7.756], [8.794, 4.698, 9.937], [7.796, 1.705, 9.716], [2.058, 3.404, 5.212], [9.74, 7.282, 8.802], [9.68, 6.094, 9.954], [7.05, 8.93, 9.781], [4.563, 2.6, 8.101], [2.347, 8.113, 11.228], [3.164, 5.161, 11.806], [7.283, 5.032, 10.456], [5.439, 8.671, 7.595], [9.918, 9.372, 11.028], [3.94, 5.146, 5.074], [1.858, 6.798, 5.483], [2.961, 5.341, 10.046], [4.308, 0.776, 5.772], [5.976, 5.938, 10.792], [0.867, 8.803, 11.549], [6.03, 9.64, 8.746], [7.02, 7.79, 5.689], [6.011, 9.79, 12.041], [4.104, 1.266, 11.733], [7.302, 1.797, 8.158], [9.807, 8.736, 9.535], [4.41, 7.724, 5.328], [0.564, 7.515, 6.16], [7.068, 8.687, 11.378], [9.622, 7.086, 5.532], [4.414, 2.258, 5.024], [3.099, 2.234, 10.759], [4.359, 2.388, 15.111], [1.221, 1.483, 8.645], [6.127, 2.892, 8.199], [3.434, 6.524, 5.81], [4.894, 5.1, 11.701], [3.928, 3.719, 7.146], [5.436, 10.142, 5.415], [4.317, 1.161, 7.364], [8.194, 6.815, 6.283], [3.628, 3.622, 5.557], [8.135, 2.38, 6.874], [-0.77, 3.174, 18.295], [0.884, 2.815, 6.142], [3.536, 6.479, 7.419], [10.148, 1.6, 8.906], [1.424, 10.497, 6.221], [8.848, 4.271, 8.387], [2.868, 0.084, 5.484], [5.616, 8.594, 5.979], [9.41, 3.395, 10.789], [0.703, 9.109, 5.902], [6.516, 7.204, 11.693], [2.636, 3.498, 11.582], [4.849, 10.228, 9.72], [10.112, 3.799, 6.053], [4.052, 2.7, 9.586], [3.568, 6.498, 9.073], [1.507, 2.741, 7.658], [5.184, 6.514, 9.494], [8.61, 8.835, 11.888], [4.59, 10.216, 11.317], [2.791, 7.867, 9.663], [4.564, 10.103, 16.708], [8.142, 8.264, 20.281], [8.133, 0.242, 22.623], [6.385, 9.626, 22.336], [8.131, 0.524, 20.488], [4.633, 9.304, 24.148], [6.384, 6.902, 22.144], [6.381, 1.653, 22.137], [6.794, 3.936, 15.975], [6.547, 4.174, 14.032], [3.138, 3.212, 18.166], [2.882, 8.157, 23.725], [8.094, 5.14, 16.631], [6.385, 0.571, 18.59], [-0.618, 8.158, 23.729], [-0.618, 4.38, 22.339], [6.369, 8.573, 18.484], [2.882, 9.627, 22.334], [6.382, 2.904, 23.723], [6.404, 5.769, 18.642], [6.383, 4.378, 22.337], [8.176, 5.758, 20.488], [6.391, 7.174, 20.065], [1.134, 1.611, 24.092], [1.137, 6.862, 24.101], [3.466, 4.881, 13.54], [4.632, 5.491, 22.628], [1.112, 0.479, 20.472], [8.156, 9.71, 18.825], [8.196, -0.412, 16.749], [2.88, 4.379, 22.338], [4.629, 6.863, 24.096], [4.632, 1.612, 24.091], [1.179, 2.959, 20.151], [7.878, 2.248, 15.716], [2.879, 6.904, 22.141], [4.616, 8.238, 20.281], [2.88, 1.653, 22.137], [8.129, 1.61, 24.096], [-0.618, 9.628, 22.336], [1.132, 0.242, 22.622], [-0.621, 6.906, 22.146], [0.991, 10.403, 16.702], [6.437, 1.955, 20.045], [6.384, 8.156, 23.727], [8.193, 4.633, 18.718], [1.131, 9.304, 24.149], [-0.621, 1.655, 22.139], [2.881, 2.904, 23.723], [8.134, 9.303, 24.152], [8.13, 6.861, 24.105], [-0.586, 7.148, 20.046], [8.132, 5.494, 22.631], [-0.625, 1.953, 20.077], [-0.619, 2.906, 23.725], [4.634, 0.24, 22.621], [1.131, 5.494, 22.63], [4.586, 9.686, 18.838], [1.137, 8.254, 20.255], [-0.656, 0.611, 18.607], [4.611, 0.508, 20.471], [4.687, 4.567, 18.687], [2.863, 7.1, 19.991], [2.964, 1.963, 20.042], [4.632, 4.052, 24.15], [4.568, 5.725, 20.462], [-0.653, 5.85, 18.504], [8.099, 3.096, 20.207], [-0.612, 8.588, 18.497], [8.132, 4.051, 24.153], [1.109, 9.743, 18.798], [1.13, 4.052, 24.152], [3.079, 4.129, 15.708], [3.004, 5.81, 18.359], [4.94, 4.789, 16.567], [4.949, 3.25, 13.198], [2.496, 6.726, 12.066], [2.876, 0.606, 18.58], [6.507, 3.214, 18.059], [6.443, 0.718, 16.425], [9.763, 0.52, 11.167], [1.137, 4.463, 18.584], [1.169, 5.742, 20.463], [2.854, 8.592, 18.5], [5.743, 7.42, 16.111], [4.74, 3.064, 20.148], [2.816, 1.012, 16.427], [-0.801, 7.591, 15.942], [1.347, 2.802, 16.052], [-0.594, 1.634, 16.62]]}, "run_times": ["melt and quench of 2 cells with the learned potential PET-MAD, 64 runs (162 atoms): 2,958 to 5,435 s each on 4 vCPUs (AMD EPYC, Intel Xeon).", "r²SCAN relaxation in VASP, 127 runs (162 atoms): 1,085 to 6,194 s each on 16 vCPUs (AMD EPYC, Intel Xeon).", "HSE06 single point in VASP, 4 runs (162 atoms): 1,265 to 1,934 s each on 16 vCPUs (AMD EPYC, Intel Xeon)."]}